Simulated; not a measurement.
{"formula": "ZnS2", "space_group": "Pa-3", "property": "a U for most anions' p and metals' d shells, and the gap", "method": {"name": "ACBN0, starting from the crystal as relaxed in r²SCAN", "program": "Octopus 16.4; Quantum ESPRESSO 7.5", "run_in": "PBEsol+U by ACBN0", "as_run": ["Octopus calculated a U, less its J, for each shell below, from its own orbitals and occupations by ACBN0, self-consistently in PBEsol, without spin or spin–orbit coupling and with no atom moved."], "by_quantity": ["band gap: PBEsol with ACBN0's U's"], "in_general": "ACBN0 gives most anions' p shells and most metals' filled or filling d shells a U, from their Hartree–Fock energy, self-consistently in PBEsol without spin–orbit coupling. Its orbitals aren't orthogonalised, which can change gaps by 1 eV. A magnet starts from its ground state's order, and its orbitals' states aren't searched. On 67 crystals, four magnetic, our tests missed measured gaps by 0.5 eV on average, and by up to 2.4. Octopus calculates the U's and the bands, and Quantum ESPRESSO checks the gap with the same U's. Our own scripts read the gaps from them."}, "notes": ["Octopus calculated a U, less its J, for each shell below, from its own orbitals and occupations by ACBN0, self-consistently in PBEsol, without spin or spin–orbit coupling and with no atom moved.", "Hubbard U: Zn 3d 14.93 and S 3p 4.35 eV. No other shell gets one. A state counts towards a U by its share on that shell, so the U is smaller, often by half, where the shell's band mixes with another.", "The band edges were sought on the k-mesh, and at the ground state's own edges and nearest valleys."], "structure": {"cell": {"a": 5.949}, "sites": [["Zn", "4a", 0, 0, 0], ["S", "8c", 0.3994, 0.3994, 0.3994]], "relaxed_in": "r²SCAN", "starting_structure": "a calculated one from the Materials Project"}, "values": {"band_gap_by_ACBN0_in_eV": 2.21, "mean_U_of_the_most_electronegative_anion's_p_shell_by_ACBN0_in_eV": 4.3}, "notes_on_the_results": {"notes": ["Band gap: those U's give 2.21 eV (Quantum ESPRESSO, which checks it, gives 2.25 eV). It is indirect, and the least direct one is 2.50 eV. In plain PBEsol, on the same structure, the gap is 1.30 eV."]}, "run_times": {"this_calculation": ["Octopus, PBEsol ACBN0 self-consistent DFT+U ground state with a second run without U (12 atoms, 4×4×4 k-mesh, 36×36×36 real-space grid): 18 min on 16 vCPUs (AMD EPYC)."]}}